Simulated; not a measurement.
{"film": "amorphous InGaZnO₄ of low density (5.24 g/cm³)", "defect": "an oxygen vacancy", "method": "Plane-wave PAW DFT in VASP 6.6.1, with the potentials In_d, Ga_d_GW, Zn, O and H, at 450 eV, in a periodic amorphous cell of about 72 metal atoms, made self-consistent at the one k-point (¼, ¼, ¼). Each run begins with a rough one in PBEsol, which in a charged cell gives a BRMIX warning, as it starts from neutral atoms. Every run is a single point at a structure that r²SCAN relaxed in our DFT code, in a cell that a learned potential had quenched. A defect's structure is a minimum from a search about one site. It needn't be the lowest there, nor its charge the stable one. The cell has one defect for about 100 O, and a uniform background cancels any charge. Its O are matched to the perfect film's by the least movement, which also names any vacant site, and a distance from the defect is from the nearest of that site and its H. r²SCAN and LAK are meta-GGAs, and HSE06 is a screened hybrid. A shift is a core electron's binding energy, as XPS sees it, less its element's mean in the perfect cell. An initial-state shift has no hole, and is that of the depth of r²SCAN's 1s level, for the metals too. A shift with the hole comes from the cost in total energy of taking an electron from one atom's O 1s, In 3d, Ga 2p or Zn 2p shell and out of the cell, while the valence electrons relax, without spin, and the atoms and the other core electrons are held. That cost less the 1s level's depth is set against its mean over eight O, or two atoms of that metal, drawn at random from the perfect cell, and the difference is added to the initial-state shift. A defect's cell is aligned with the perfect one on the levels of the half of the atoms that lie furthest from the defect. The atoms described are any hydroxyl's O, the nearest metal to any H on metal and, where electrons are trapped, the nearby metal or pair of metals whose spheres gain most s electrons in r²SCAN. Beside an H, those must also match the metals that hold the electrons in our DFT code. If that leaves no O or no metal, the most changed one is added, which is that within 4 Å whose 1s level the defect moves most, up or down. In, Ga and Zn count as bonded to O within 2.65, 2.35 and 2.5 Å, and to H within 2.45, 2.2 and 2.25, and H to O within 1.3.", "film's_making": "The film is modelled by 8 cubic, periodic and stoichiometric cells of 168 atoms, with no surface and no hydrogen of their own. A learned potential cooled each from a melt, at 10 K/ps from 1,900 to 700 K, in a swollen box that it then released, which left it less dense, with wider voids. r²SCAN relaxed the cells to zero pressure, though a cube keeps a shear stress of about 1 GPa, and aged them: it put a vacancy (neutral, and +2) or a proton at each O, or a hydride beside each metal atom, relaxed, undid that and relaxed again, and kept any form that was over 0.04 eV lower with no O–O or metal–metal bond. A wider search can still find lower ones. A sputtered or ALD film isn't made so, and its structure may differ.", "known_errors": "An initial-state shift can have the wrong sign beside a defect: in our first 450 or so defects, r²SCAN's hole added 0.4 to 1.0 eV at a hydroxyl, and took 0.3 to 1.0 eV from a metal with trapped electrons, 0.2 ± 0.1 from a hydride's metal and 0.1 ± 0.2 from an O beside a vacancy. Beside a charged defect that was alone, with no free carriers, the shifts would be roughly 0.2 eV higher for each positive charge and lower for each negative one, which can be 100% of them, and that isn't added. The few drawn atoms leave the zero of the shifts with a hole unsure by about 0.04 eV, or 8% of a shift of 0.5 eV. In five defects' cells, a cutoff of 600 eV or four k-points moved r²SCAN's shifts by at most 0.01 eV, or 2% of their mean size. Between gases, such shifts were within about 5% of those of PySCF with all electrons, though each metal had only two or three gases. No larger cell was tried, and no second code has repeated a film.", "lab_check": "Against hydroxyls' measured O 1s shifts in eight crystalline hydroxides and oxyhydroxides, r²SCAN's were 14% (0.16 eV) off on average, mostly too small, which passes our bar of 25%. LAK's and HSE06's were 12% off. In amorphous InGaZnO₄, ZnGa₂O₄ and ZnAl₂O₄, seven separations of O 1s from a metal's line, less the same in that metal's own oxide, were 92% (0.23 eV) off in r²SCAN, which misses that bar, though the sources themselves scatter by 0.1 to 0.3 eV. The shifts of metal–metal bonds in GaSe and InSe had the right sign and were 33% too small, but are too few for a test. No shift at a vacancy or a hydride was checked.", "series": "XPS shifts: oxygen vacancies in amorphous InGaZnO₄ of low density (5.24 g/cm³)", "cell": {"name": "cell 8, site 78", "atoms_with_no_defect": "In24 Ga24 Zn24 O96", "side_Å": 13.34, "film's_density_g/cm³": 5.24}, "charge": "+2", "metals_about_the_vacant_site_in_the_perfect_film": "InGaZn", "atoms_within_4_Å_of_the_defect_or_described_below,_by_their_numbers_in_this_cell,_xyz_in_Å": "the vacant site: 0.00 0.00 0.00; In 9: 1.31 -0.13 -1.23; O 100: -0.64 0.55 -1.81; Zn 54: -1.18 1.78 -0.22; O 109: -2.08 0.11 0.73; O 116: 2.06 0.56 0.63; Ga 36: -1.34 -1.59 1.45; Zn 49: -2.36 -0.55 -1.33; O 101: 0.36 -2.33 1.48; O 141: -0.22 2.52 1.23; O 155: -1.72 -2.33 -0.23; O 118: 1.20 -2.12 -1.78; Zn 70: 0.20 -3.03 -0.48; Zn 67: -0.80 1.36 2.66; Zn 62: 1.50 -1.05 2.53; Zn 59: 1.80 2.57 1.35; O 134: 0.14 -0.09 3.43; O 160: -1.23 3.14 -1.62; O 103: 2.39 0.30 -2.92; Ga 41: -1.01 2.00 -3.08", "about_this_form": ["The film doesn't go back once this defect is undone, so its changes include a lasting rearrangement."], "atoms": [{"line": "O 1s of atom 116", "is": "the most changed O within 4 Å", "neighbours_(and_how_many_O_each_metal_has)": "In at 2.12 Å (4 O), In at 2.15 Å (5 O), Zn at 2.15 Å (4 O)", "from_the_defect_Å": 2.22, "in_the_perfect_film": "Zn at 1.86 Å (3 O), Zn at 1.89 Å (4 O), In at 2.05 Å (5 O)", "moved_from_there_Å": 1.52, "initial-state_shift_in_r²SCAN_eV": 0.68, "of_which_the_change_from_the_perfect_film_eV": 0.91, "shift_with_the_hole_eV": {"r²SCAN": 0.26, "LAK": 0.29, "HSE06": 0.3}}, {"line": "Ga 2p of atom 36", "is": "the most changed metal within 4 Å", "neighbours": "O at 1.80, 1.85, 1.87 and 1.99 Å; nearest metal Zn at 2.86 Å", "from_the_defect_Å": 2.53, "in_the_perfect_film": "O at 1.82, 1.84, 1.84 and 1.87 Å; nearest metal Zn at 3.02 Å", "moved_from_there_Å": 0.71, "initial-state_shift_in_r²SCAN_eV": 0.56, "of_which_the_change_from_the_perfect_film_eV": 0.77, "shift_with_the_hole_eV": {"r²SCAN": 0.48, "LAK": 0.52, "HSE06": 0.5}}], "other_atoms_within_4_Å": {"columns": "the atom (and its neighbours), its distance from the defect in Å, its initial-state shift in r²SCAN, and the change in that from the perfect film, in eV", "rows": ["In 9 (4 O) 1.81 0.69 0.52", "O 100 (InGaZn2, was InGaZn) 2.00 0.91 0.74", "Zn 54 (4 O) 2.14 0.67 0.74", "O 109 (Ga2Zn2, was GaZn3) 2.21 0.76 0.84", "Zn 49 (5 O, was 4 O) 2.76 0.28 0.34", "O 101 (InGaZn2, was InGaZn) 2.79 0.27 0.51", "O 141 (InZn3) 2.81 0.27 0.37", "O 155 (Ga2Zn2, was Ga2Zn) 2.90 0.55 0.36", "O 118 (In2Zn) 3.01 0.15 -0.06", "Zn 70 (4 O) 3.07 0.17 0.12", "Zn 67 (3 O, was 4 O) 3.09 0.46 0.47", "Zn 62 (3 O) 3.12 0.38 0.18", "Zn 59 (4 O) 3.41 0.26 0.37", "O 134 (Zn3) 3.44 -0.20 0.47", "O 160 (GaZn3) 3.74 0.14 -0.11", "O 103 (In2Ga) 3.78 0.20 -0.26", "Ga 41 (4 O) 3.81 0.52 0.39"]}, "initial-state_shifts_in_r²SCAN_of_the_cell's_95_O": {"mean_change_from_the_perfect_film_of_the_10_within_4_Å_eV": 0.38, "greatest_eV": {"here": 0.91, "at_the_same_sites_in_the_perfect_film": 0.76}, "number_over_+0.8_eV": {"here": 1, "at_the_same_sites_in_the_perfect_film": 0}}, "rough_addition_to_the_shifts_beside_the_defect_if_it_were_alone,_with_no_background_or_free_carriers,_as_a_point_charge_in_the_film's_calculated_static_permittivity_eV": 0.5, "mean_seconds_for_one_hole_on_16_vCPUs,_with_the_last_two_starting_from_r²SCAN's_orbitals": {"the start in PBEsol": 338, "r²SCAN": 536, "LAK": 628, "HSE06": 3372}, "run_times": ["r²SCAN ground state, with core levels and field gradients, in VASP, 2 runs (167 to 168 atoms): 573 to 709 s each on 16 vCPUs (AMD EPYC).", "single points with a core hole in r²SCAN, then LAK, then HSE06, in VASP, 2 runs (167 atoms): 4,818 to 4,934 s each on 16 vCPUs (AMD EPYC).", "LAK ground state, with core levels and field gradients, in VASP (167 atoms): 739 s on 16 vCPUs (AMD EPYC).", "HSE06 ground state, with core levels and field gradients, in VASP (167 atoms): 4,503 s on 16 vCPUs (AMD EPYC)."]}